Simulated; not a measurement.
{"formula": "Mg3Si4O10(O2)", "space_group": "Cc", "property": "spin–orbit splittings at the band edges", "method": {"name": "r²SCAN with spin–orbit coupling", "program": "dft", "known_error": "In our tests on 11 semiconductors with no atom heavier than tellurium, r²SCAN's split-off energies were typically 5% under the measured ones (in Carrier and Wei, arXiv:cond-mat/0403409), while its gaps are usually too narrow, and its spin splittings have had only one test against measurement (Sakano et al., arXiv:1205.3005)."}, "notes": ["The bands, and so the gap, were made self-consistent with spin–orbit coupling, with no atom moved.", "The remaining notes are on the crystal's structure and ground state.", "The gap in r²SCAN+rVV10 is typically 20 to 30% too narrow, by our tests."], "structure": {"cell": {"a": 5.391, "b": 9.093, "c": 18.757, "beta": 96.66}, "sites": [["Mg", "4a", 0, 0.0072, 0], ["Mg", "4a", 0.0324, 0.3366, 0.4999], ["Mg", "4a", 0.0645, 0.3197, 0.9993], ["Si", "4a", 0.2662, 0.4951, 0.6488], ["Si", "4a", 0.2667, 0.1689, 0.1485], ["Si", "4a", 0.2973, 0.3421, 0.3508], ["Si", "4a", 0.2989, 0.3219, 0.8509], ["O", "4a", 0.029, 0.2681, 0.3228], ["O", "4a", 0.0308, 0.2465, 0.8239], ["O", "4a", 0.2314, 0.4937, 0.5611], ["O", "4a", 0.2348, 0.1715, 0.061], ["O", "4a", 0.2647, 0.3371, 0.1776], ["O", "4a", 0.2527, 0.1322, 0.5338], ["O", "4a", 0.3124, 0.0405, 0.4657], ["O", "4a", 0.2999, 0.4896, 0.8219], ["O", "4a", 0.3286, 0.3446, 0.4383], ["O", "4a", 0.3342, 0.3207, 0.9386], ["O", "4a", 0.5341, 0.4194, 0.6762], ["O", "4a", 0.5352, 0.0952, 0.1762]], "relaxed_in": "r²SCAN+rVV10", "starting_structure": "a calculated one from the Alexandria database"}, "values": {"r²SCAN_gap_without_the_coupling_eV": 3.81, "r²SCAN_gap_with_the_coupling_eV": 3.81, "valence_top_at": "Γ", "conduction_bottom_at": "Γ", "valence_spin_splitting_meV": 0, "conduction_spin_splitting_meV": 0, "conduction_spin_splitting_coefficient_α_eV_Å": "under 0.05"}, "ground_state": {"method": "r²SCAN+rVV10", "program": "dft", "energy_above_hull_meV_per_atom": 118, "magnetic_order": "none"}, "notes_on_the_results": {"notes": ["Without the coupling, neither edge is a threefold level that lies clear of the other bands, so no split-off energy is given.", "Spins at the valence edge: the band's two branches lie within 1 meV of each other. At Γ the level is fourfold, or nearly, so no one linear coefficient describes it.", "Spins at the conduction edge: the band's two branches lie within 1 meV of each other. Near Γ they have no splitting that is linear in k, or one with a coefficient under 0.05 eV Å.", "The remaining notes are on the crystal's structure and ground state.", "Another structure of this formula, one from the Materials Project in space group P-1, lies 7 meV per atom below the crystal."]}, "run_times": {"this_property": ["r²SCAN single point (38 atoms, 24 k-points): 25 s on 4 vCPUs (AMD EPYC).", "r²SCAN single point (38 atoms, 98 k-points): 22 s on 16 vCPUs (AMD EPYC).", "r²SCAN single point with band energies, 2 runs (38 atoms, 24 k-points): 13 s (bands at 10 k-points) and 31 s (bands at 61 k-points) on 16 vCPUs (AMD EPYC).", "r²SCAN+SOC single point with band energies (38 atoms, 24 k-points, with a search for the band edges over many further k-points): 2.0 min on 16 vCPUs (AMD EPYC).", "Together these used 52 vCPU-minutes."]}}